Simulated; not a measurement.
{"formula": "In2S3", "space_group": "Cm", "property": "Pockels effect", "method": {"name": "r²SCAN perturbation theory for χ⁽²⁾, the Raman tensors and the Born charges, and r²SCAN+rVV10 finite displacements for the vibrations at Γ, in a clamped cell at 0 K and at low optical frequency", "program": "The DFT code, with our own scripts for combining those by Veithen, Gonze and Ghosez's formula", "known_error": "In our tests on three crystals whose gaps in r²SCAN are under 1.5 eV, CdSe's r was 0.9 times the measured one, GaAs's 1.4 times, and CuCl's had the wrong sign."}, "notes": ["r is in Voigt's notation, with x along a, y along b and z normal to both. Symmetry gives the entries that aren't listed, and all change sign in the inverted crystal.", "Each largest value is over all polarisations of the light and directions of the field. The field's sense, which isn't given, is the one that makes r positive, and its parts' signs follow that.", "A field E changes the refractive index n by −n³rE/2.", "The electrons' and the ions' parts are given for the six largest entries only.", "The remaining notes are on the crystal's structure and ground state.", "The gap in r²SCAN+rVV10 is typically 20 to 30% too narrow, by our tests."], "caution": "The crystal's structure or ground state is in some doubt; see the notes after the results.", "values": {"largest_r_pm_per_V": 20.1, "largest_n3r_pm_per_V": 391, "largest_n3r_over_the_permittivity_along_the_field_pm_per_V": 9.74, "of_the_largest_r": {"light_polarised": "at θ = 87° from z and φ = 135° from x", "field": "at θ = 87° from z and φ = 107° from x", "electrons_part_pm_per_V": -0.08, "ions_part_pm_per_V": 20.2, "clamped_permittivity_along_the_field": 78.9, "vibrations_that_give_most": [{"frequency_cm-1": 34, "part_pm_per_V": 14.0, "kinetic_energy": "57% on In and 43% on S"}, {"frequency_cm-1": 62, "part_pm_per_V": 4.24, "kinetic_energy": "69% on S and 31% on In"}]}, "of_the_largest_n3r_over_the_permittivity": {"light_polarised": "at θ = 82° from z and φ = 134° from x", "field": "at θ = 28° from z and φ = 148° from x", "refractive_index": 2.685, "r_pm_per_V": 8.0, "electrons_part_pm_per_V": 0.05, "ions_part_pm_per_V": 7.94, "clamped_permittivity_along_the_field": 15.9, "vibrations_that_give_most": [{"frequency_cm-1": 34, "part_pm_per_V": 3.56, "kinetic_energy": "57% on In and 43% on S"}, {"frequency_cm-1": 87, "part_pm_per_V": 1.64, "kinetic_energy": "53% on S and 47% on In"}]}, "r_pm_per_V": {"r62": 19.2, "r11": 6.44, "r21": 5.42, "r31": 3.34, "r53": 1.52, "r23": -1.23, "r42": -0.97, "r33": 0.83, "r51": -0.75, "r13": -0.42}, "electrons_parts_pm_per_V": {"r62": 0.01, "r11": -0.39, "r21": 0.01, "r31": 1.84, "r53": 1.56, "r23": 0.55}, "ions_parts_pm_per_V": {"r62": 19.1, "r11": 6.83, "r21": 5.4, "r31": 1.5, "r53": -0.04, "r23": -1.78}, "refractive_indices_for_light_polarised": {"at θ = 1° from z and φ = 180° from x": 2.467, "along a": 2.675, "along b": 2.704}}, "measured": ["Measured on In2S3 (γ, P-3m1): refractive index 3.06 (300 K, As-doped).", "Measured on In2S3 (γ, P-3m1): refractive index 2.84 (300 K, Sb-doped)."], "structure": {"cell": {"a": 6.677, "b": 3.782, "c": 9.303, "beta": 104.37}, "sites": [["In", "2a", 0, 0, 0], ["In", "2a", 0.182, 0, 0.5982], ["S", "2a", 0.3723, 0, 0.1347], ["S", "2a", 0.5312, 0, 0.799], ["S", "2a", 0.8062, 0, 0.4641]], "relaxed_in": "r²SCAN+rVV10", "starting_structure": "a calculated one from the Alexandria database"}, "ground_state": {"method": "r²SCAN+rVV10", "program": "dft", "energy_above_hull_meV_per_atom": 27, "magnetic_order": "none"}, "notes_on_the_results": {"notes": ["The electrons' response keeps r²SCAN's own gap, which is about 1.4 eV on its k-mesh, though a mesh can miss the band edges. The cell is clamped, as above its acoustic resonances, so the part that a piezoelectric strain adds is left out.", "An assumed error of 0.06 eV/Å² in the force constants could change the largest r by about 4.20 pm/V.", "The product n³r is largest for about the same light and field as r.", "An assumed error of 0.06 eV/Å² in the force constants could change the r in the largest n³r over the permittivity by about 1.16 pm/V.", "The remaining notes are on the crystal's structure and ground state.", "In a separate calculation of its elastic constants at 0 K, a strain lowered the structure's energy, so it came out mechanically unstable. These values are for it undistorted.", "The crystal lies 27 meV per atom above another structure of this formula, a measured one (COD 4000813) in space group I4_1/amd."]}, "run_times": {"this_property": ["r²SCAN DFPT Raman tensors and χ⁽²⁾ with their ground state (5 atoms, 108 k-points, 605-point k-mesh for the density and further k-points of its own for the field's response): 2.7 min on 16 vCPUs (Intel Xeon).", "r²SCAN+rVV10 finite-difference Γ-point phonons with their ground state (5 atoms, 144 k-points): 26 s on 16 vCPUs (AMD EPYC).", "r²SCAN DFPT permittivity and Born charges with their ground state (5 atoms, 144 k-points, further k-points of its own for the field's response): 18 s on 16 vCPUs (AMD EPYC).", "Together these used 55 vCPU-minutes."]}}